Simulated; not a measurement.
{"property": "migration barrier of a dopant or an impurity", "host": "CaF2", "host_structure": "fluorite-type", "guest": "B", "defect": "interstitial B", "charge": 3, "unpaired_electrons": 0, "choice_of_charge": "A rough first look in r²SCAN tried the charges +3, +1 and −1. This one was taken as the lowest of those over part of the gap. It needn't be the stable one at a given Fermi level.", "definition": "The highest point of the lowest path that was found on which the guest can travel without end in at least one direction, counted from the defect's lowest form (a form is a relaxed local minimum), at a fixed charge and spin. As for diffusion in equilibrium, the path needn't pass through that form, though a guest that starts there has to get out of it first. The guest may take a host atom's site while that atom stays beside it (within 3.3 Å for the lowest form, unless the path has a lower one, and about 4.7 Å on the way, or 0.3 Å more in the larger cell). It leaves out the energy to form the defect, and any trapping at others.", "method": "Plane-wave PAW DFT in our DFT code, on the host's r²SCAN lattice, with the supercell fixed and all atoms free. Forms were relaxed from many starts and joined by climbing-image elastic bands, in r²SCAN at 420 eV, in 81 sites with one mean-value k-point. The search then went on from its low forms and hops in 324 sites with the Γ point. In all it took 194 relaxations and 205 bands in r²SCAN. r²SCAN's barrier is from single points on the deciding structures, at 520 eV with one mean-value k-point. HSE06's adds to each of those the change from r²SCAN to HSE06 in the 81-site cell, where both relaxed the forms and the bands. HSE06 had no search of its own. The barrier has no spin polarisation. Single points at 420 eV, with the searches' k-points, then tested the lowest form and the highest saddle against r²SCAN's triplet and, if that lay under 2.5 eV above, against a start with opposite spins. Warnings about magnetism can come from those. A charged cell has a uniform background, and no correction, which would nearly cancel in a barrier. There is no zero-point, thermal, spin–orbit or added dispersion term.", "known_errors": "Against measured barriers of interstitials, r²SCAN missed 13 in covalent semiconductors, mostly silicon, by 0.11 eV on average (at worst 0.75 too low); 5 of H, Li and He in TiO₂, SnO₂ and In₂O₃ by 0.42 eV on average (at worst 1.15 too low); and 10 loosely measured ones, most in nitrides, by 0.43 eV on average (at worst 1.15 too low). HSE06 did about as well. None was of a halogen or in HfO₂, ZrO₂ or Al₂O₃, and a measured barrier can include trapping or be along a harder direction. The search can miss a lower form or path. A second one, with other random starts and twice the effort, moved 3 of 97 barriers by over 0.1 eV. VASP, on the same structures, came within 0.02 eV of 18 r²SCAN barriers of closed-shell defects in hosts with a gap, on average, and 0.11 at worst.", "doubts": ["Some of these results are doubtful; see the notes after them."], "migration_barrier_eV": {"r2SCAN": 0.83, "HSE06": 0.85}, "r2SCAN_barrier_is_for_travel": "in all three dimensions", "directions": {"about": "These are r²SCAN's as relaxed, and those by extent count from form A. Directions and planes are in the conventional cell, and stand for their equivalents, which together may span more dimensions than one path does. All but the lowest had a lighter search, and so are upper bounds.", "r2SCAN_barriers_by_extent_of_travel_eV": {"in all three dimensions": 0.83}}, "path": {"about": "Structures and energies here are r²SCAN's as relaxed, before the final single points, and energies count from form A. A letter stands for all of a form's copies by symmetry, and a hop may be taken either way. Up to five of the lowest forms are listed, with those on the path. Other atoms than those named may lie well off their sites.", "forms": {"A": {"r2SCAN_energy_eV": 0.0, "is": "B 0.6 Å from a site of F, with a displaced F atom 1.4 Å from it. Nearest to the guest are 4 F at 1.36 to 1.40 Å."}, "B": {"r2SCAN_energy_eV": 0.03, "is": "B between the sites. Nearest to the guest are 4 F at 1.38 to 1.40 Å."}, "C": {"r2SCAN_energy_eV": 0.16, "is": "B between the sites, with a displaced F atom 1.3 Å from it. Nearest to the guest are 4 F at 1.34 to 1.41 Å."}, "D": {"r2SCAN_energy_eV": 0.17, "is": "B between the sites, with a displaced F atom 1.4 Å from it, and a host atom on another element's site. Nearest to the guest are 4 F at 1.36 to 1.41 Å."}, "E": {"r2SCAN_energy_eV": 0.21, "is": "B between the sites, with a displaced F atom 1.4 Å from it. Nearest to the guest are 4 F at 1.35 to 1.41 Å."}, "F": {"r2SCAN_energy_eV": 0.27, "is": "B between the sites. Nearest to the guest are 4 F at 1.35 to 1.42 Å."}, "G": {"r2SCAN_energy_eV": 0.34, "is": "B between the sites. Nearest to the guest are 4 F at 1.39 to 1.40 Å."}, "H": {"r2SCAN_energy_eV": 0.49, "is": "B between the sites, with a displaced F atom 1.4 Å from it. Nearest to the guest are 4 F at 1.35 to 1.41 Å."}, "I": {"r2SCAN_energy_eV": 0.62, "is": "B 0.7 Å from a site of F, with a displaced F atom 1.4 Å from it. Nearest to the guest are 4 F at 1.37 to 1.41 Å."}}, "hops": [{"hop": 1, "between": ["B", "G"], "largest_moves": "F by 2.8 Å, F by 2.4 Å, F by 1.7 Å, F by 1.4 Å and B by 0.6 Å", "r2SCAN_energies_along_it_eV": [0.03, 0.05, 0.15, 0.26, 0.44, 0.5, 0.46, 0.43, 0.39, 0.34]}, {"hop": 2, "between": ["G", "G"], "largest_moves": "F by 0.6 Å and F by 0.6 Å", "r2SCAN_energies_along_it_eV": [0.34, 0.34, 0.34, 0.34, 0.34]}, {"hop": 3, "between": ["B", "F"], "largest_moves": "F by 2.1 Å, F by 2.0 Å and F by 1.2 Å", "r2SCAN_energies_along_it_eV": [0.03, 0.09, 0.29, 0.5, 0.59, 0.62, 0.57, 0.42, 0.32, 0.27]}, {"hop": 4, "between": ["H", "F"], "largest_moves": "F by 2.3 Å", "r2SCAN_energies_along_it_eV": [0.49, 0.59, 0.67, 0.58, 0.39, 0.28, 0.27]}, {"hop": 5, "between": ["I", "H"], "largest_moves": "F by 2.2 Å and B by 0.5 Å", "r2SCAN_energies_along_it_eV": [0.62, 0.71, 0.83, 0.71, 0.53, 0.49], "is_the_highest": true}, {"hop": 6, "between": ["I", "I"], "largest_moves": "F by 0.6 Å, F by 0.6 Å and B by 0.4 Å", "r2SCAN_energies_along_it_eV": [0.62, 0.62, 0.62, 0.62, 0.62]}], "a_sequence_of_hops_that_repeats": [1, 2, 1, 3, 4, 5, 6, 5, 4, 3], "at_the_highest_saddle": "Nearest to the guest are 4 F at 1.36 to 1.42 Å."}, "r2SCAN_as_relaxed_by_sites_in_the_supercell_eV": {"81": 0.93, "324": 0.83, "81, for the larger cell's form and saddle": 0.95}, "structures": {"about": "The cells are the host's r²SCAN ones. The atoms are those within 4.5 Å of the guest, in Å from it, as r²SCAN relaxed them. The saddle needn't lie beside the lowest form.", "space_group": "Fm-3m (225)", "conventional_cell_ang": [[5.439, 0.0, 0.0], [0.0, 5.439, 0.0], [0.0, 0.0, 5.439]], "supercell_ang": [[0.0, 0.0, 16.316], [16.316, 0.0, 0.0], [0.0, 16.316, 0.0]], "lowest_form": ["B 0.00 0.00 0.00", "F 0.79 0.79 0.79", "F -1.35 0.25 0.25", "F 0.25 0.25 -1.36", "F 0.25 -1.36 0.25", "Ca -1.46 -1.47 -1.46", "Ca -1.01 1.97 1.97", "Ca 1.97 1.97 -1.01", "Ca 1.97 -1.02 1.97", "F 0.36 0.36 3.15", "F 0.36 3.15 0.36", "F 3.15 0.36 0.36", "F -2.38 0.27 -2.38", "F -2.38 -2.38 0.28", "F 0.28 -2.38 -2.38", "F -2.38 2.88 0.38", "F 0.38 2.88 -2.38", "F 2.88 0.38 -2.38", "F -2.38 0.38 2.88", "F 2.88 -2.38 0.38", "F 0.38 -2.38 2.88", "Ca -1.12 1.80 -3.83", "Ca -3.83 1.81 -1.12", "Ca -3.83 -1.13 1.81", "Ca 1.81 -3.83 -1.12", "Ca 1.81 -1.13 -3.83", "Ca -1.12 -3.84 1.81", "F 0.40 3.15 3.15", "F 3.15 3.15 0.40", "F 3.15 0.39 3.15"], "highest_saddle": ["B 0.00 0.00 0.00", "F 0.60 -0.50 1.11", "F 1.01 0.50 -0.81", "F -0.80 -1.00 -0.56", "F -0.86 1.10 0.27", "Ca 0.87 -1.31 -2.19", "Ca 0.77 1.96 1.74", "Ca -2.31 -1.01 1.48", "F -0.81 0.44 2.79", "F -0.69 0.24 -2.87", "F 1.82 -2.32 -0.36", "Ca -2.25 1.67 -1.64", "F -3.40 0.29 -0.11", "F 2.16 0.47 2.65", "F 1.95 2.87 -0.01", "F -0.77 -2.41 2.39", "F 2.18 0.25 -2.99", "Ca 3.44 -1.10 1.35", "F -0.72 -2.59 -2.89", "F 2.01 -2.38 2.57", "F -3.21 -2.44 -0.07", "F -0.68 2.96 -2.67", "Ca 0.74 -3.83 1.30", "Ca 0.65 -1.00 3.99", "Ca 3.48 1.74 -1.60", "F -0.75 3.16 2.71", "F 4.41 0.31 -0.13", "F -3.52 0.36 2.69", "F -3.29 3.01 -0.10", "F -3.45 0.28 -2.88"]}, "notes_on_the_results": {"doubts": ["1 of the search's elastic bands or relaxations gave no result, which could hide a lower path."]}, "warnings_in_any_run_including_those_set_aside": {"cutoff_below_recommended": "The cutoff of 420 eV is below the recommended 500 eV.", "lost_moment": "An atom or the cell lost its initial magnetic moment.", "neb_end_point": "The last end point has a residual force of 4.18 eV/Å, so the barrier from this end point is underestimated.", "barrier_in_doubt": "The path is highest at an end point, so it has no barrier, to the accuracy of force_tolerance."}, "run_times": ["a first look at one charge, with several r²SCAN relaxations side by side, in our DFT code (82 atoms): 432 s on 16 vCPUs (AMD EPYC).", "a stretch of the search, which is many r²SCAN relaxations and elastic bands, in our DFT code, 8 runs (82 to 325 atoms): 3,345 to 7,202 s each on 16 vCPUs (AMD EPYC).", "r²SCAN single point, in our DFT code, 2 runs (82 atoms): 22 to 24 s each on 16 vCPUs (AMD EPYC).", "r²SCAN single point, at the higher cutoff and on the finer mesh, in our DFT code, 7 runs (325 atoms): 126 to 183 s each on 16 vCPUs (AMD EPYC).", "relaxations in r²SCAN and then in HSE06, in our DFT code, 3 runs (82 atoms): 73 to 85 s each on 16 vCPUs (AMD EPYC).", "elastic bands in r²SCAN and then in HSE06, with their ends' relaxations, in our DFT code, 4 runs (82 atoms): 160 to 281 s each on 16 vCPUs (AMD EPYC).", "HSE06 single point, in our DFT code (82 atoms): 41 s on 16 vCPUs (AMD EPYC).", "r²SCAN single points that test a closed shell against spin-polarised states, in our DFT code, 3 runs (82 to 325 atoms): 57 to 450 s each on 16 vCPUs (AMD EPYC)."]}